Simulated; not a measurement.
{"formula": "GeBr2", "space_group": "P2_1/c", "property": "effective masses", "method": {"name": "r²SCAN+rVV10 without spin–orbit coupling or phonons, as the bare bands' conductivity masses, averaged over each edge's carriers at 300 K", "program": "The DFT code and BoltzTraP2 26.3.1", "known_error": "In our tests against HSE06 with spin–orbit coupling, r²SCAN's mean masses were 8% off for the electrons of 12 semiconductors and 13% off for the holes of nine, which were mostly too light."}, "notes": ["A carrier's mass is the harmonic mean over directions.", "The distance to the next band is the least at one k-point, among the states within 0.1 eV of the edge.", "Coordinates of k are in the reciprocal axes of the conventional cell.", "The remaining notes are on the crystal's structure and ground state.", "The gap of a halide in r²SCAN+rVV10 is typically 25 to 35% too narrow, by our tests."], "values": {"electron_mass_mₑ": 0.6, "electron_masses_by_direction_mₑ": {"along c": 0.45, "along b": 0.51, "normal to the bc plane": 1.2}, "electron_density_of_states_mass_mₑ": 0.61, "effective_density_of_conduction_states_at_300_K_per_cm3": 1.2e+19, "conduction_bottom_at": "Γ", "distance_to_the_next_conduction_band_eV": 0.2, "hole_mass_mₑ": 2.6, "hole_masses_by_direction_mₑ": {"along c": 1.5, "along b": 2.3, "normal to the bc plane": 15}, "hole_density_of_states_mass_mₑ": 4.3, "effective_density_of_valence_states_at_300_K_per_cm3": 2.3e+20, "valence_top_at": "near k = (0, 0.33, 0)", "distance_to_the_next_valence_band_eV": 0.0}, "structure": {"cell": {"a": 11.691, "b": 9.024, "c": 6.934, "beta": 102.36}, "sites": [["Ge", "4e", 0.0103, 0.1286, 0.2738], ["Ge", "4e", 0.4519, 0.155, 0.7144], ["Br", "4e", 0.1141, 0.6674, 0.603], ["Br", "4e", 0.1398, 0.0605, 0.678], ["Br", "4e", 0.3375, 0.1204, 0.2629], ["Br", "4e", 0.4019, 0.7017, 0.4411]], "relaxed_in": "r²SCAN+rVV10", "starting_structure": "a measured one from the Crystallography Open Database"}, "ground_state": {"method": "r²SCAN+rVV10", "program": "dft", "energy_above_hull_meV_per_atom": 0, "magnetic_order": "none"}, "run_times": {"this_property": ["r²SCAN+rVV10 single point with band energies, 6 runs (24 atoms, 16 k-points): from 14 s (bands at 28 k-points) to 71 s (bands at 180 k-points) on 16 vCPUs (AMD EPYC), summing to 5.1 min.", "r²SCAN+rVV10 single point with band energies (24 atoms, 16 k-points, bands at 1 k-point): 20 s on 4 vCPUs (AMD EPYC).", "BoltzTraP2, band interpolation and Boltzmann transport (24 atoms, 8 bands, 598 irreducible k-points): 10 s on 4 vCPUs (Intel Xeon).", "Together these used 84 vCPU-minutes."]}}